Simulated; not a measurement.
{"formula": "Cu3RuCl2F6", "space_group": "C2/m", "property": "magnetic ground state among collinear orders", "method": {"name": "r²SCAN", "program": "dft", "known_error": "On oxides and halides that come out as metals without a U in our tests, it told rightly whether a magnet has a net moment or is an antiferromagnet in 25 of 44, and gave moments to 32 of 38 that have no magnetic order. Its competing phases and elements may have used any of our builds. Put on one zero, their energies agreed within 0.13 meV per atom in nine of ten, but about one magnetic run in fifty ended in another state."}, "notes": ["The moments are spins alone, and a site's is that within a sphere whose radius is about 0.4 of its atom's shortest bond. That holds only a third to three quarters of a 4d or 5d ion's spin.", "A label such as Cu1 counts that element's sites, in the structure's order.", "r²SCAN binds monovalent Cu in halides too weakly against divalent Cu and the metal, by 0.3 to 0.5 eV for each Cu atom in our tests against measurement. So it makes the real CuCl, CuBr and CuI unstable, and halides with less Cu too stable.", "Without a U, r²SCAN can turn an insulating oxide or halide with moments into a metal.", "r²SCAN can give a metal moments that are too large, or that the real one lacks, and can choose the wrong order."], "caution": "Some of these results are doubtful; see the notes after them.", "structure": {"cell": {"a": 12.604, "b": 5.859, "c": 4.713, "beta": 89.93}, "sites": [["Cu", "2a", 0, 0, 0], ["Cu", "4f", 0.25, 0.25, 0.5], ["Ru", "2d", 0, 0.5, 0.5], ["Cl", "4i", 0.1904, 0, 0.1869], ["F", "4i", 0.3542, 0, 0.6617], ["F", "8j", 0.0545, 0.2564, 0.7438]], "relaxed_in": "r²SCAN", "starting_structure": "a calculated one from the Alexandria database"}, "values": {"magnetic_order": "ferromagnetic", "kind_of_order_is_decided_in_this_method": true, "net_moment_μB_per_formula_unit": 3.0, "magnetisation_T": 0.2, "site_moments_μB": {"Cu1": 0.47, "Cu2": 0.36, "Ru": 0.91, "Cl": 0.05, "F1": 0.07, "F2": 0.07}, "spin_polarisation_at_fermi_level_percent": -100, "whole_band_gap_of_the_insulating_spin_eV": 2.35, "list_of_orders": [{"order": "parallel spins", "energy_meV_per_magnetic_atom": 0}, {"order": "spins opposed in none of the Cu2–Cu2 pairs at 2.93 Å, none of the Cu2–Ru pairs at 3.47 Å, half of the Cu1–Ru pairs at 3.76 Å and none of the Cu2–Cu2 pairs at 6.30 Å", "energy_meV_per_magnetic_atom": 15.3}, {"order": "spins opposed in none of the Cu2–Cu2 pairs at 2.93 Å, half of the Cu2–Ru pairs at 3.47 Å, none of the Cu1–Ru pairs at 3.76 Å and all of the Cu2–Cu2 pairs at 6.30 Å", "energy_meV_per_magnetic_atom": 16.4}, {"order": "spins opposed in all of the Cu2–Cu2 pairs at 2.93 Å, half of the Cu2–Ru pairs at 3.47 Å, none of the Cu1–Ru pairs at 3.76 Å and none of the Cu2–Cu2 pairs at 6.30 Å", "energy_meV_per_magnetic_atom": 18.4}, {"order": "Cu opposed to Ru (spins opposed in none of the Cu2–Cu2 pairs at 2.93 Å, all of the Cu2–Ru pairs at 3.47 Å, all of the Cu1–Ru pairs at 3.76 Å and none of the Cu2–Cu2 pairs at 6.30 Å) (0.4 μB on Ru)", "energy_meV_per_magnetic_atom": 42}]}, "ground_state": {"method": "r²SCAN", "program": "dft", "energy_above_hull_meV_per_atom": 77}, "notes_on_the_results": {"notes": ["By their coarse meshes of k-points, the list's energies can be several meV off.", "The polarisation is averaged over about 0.1 eV, and is negative since it favours the minority spin.", "This is the lowest state found from 17 collinear starts. The list's distances and energies, per Cu or Ru atom, are from rougher runs with fewer k-points, on the structure relaxed from parallel spins. With the two compared states relaxed and with the full k-points, the best other state lies 14.1 meV per Cu or Ru atom higher. The list leaves out further states, from +22 up.", "It is a half-metal, with its gap in the majority spin.", "The ground state leaves out spin–orbit coupling, which is strong on Ru, and can change or remove the moments, and with them the order and any gap."]}}